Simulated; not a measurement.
{"formula": "SrCaMgAg", "space_group": "F-43m", "property": "relaxed structure and formation energy", "method": {"name": "r²SCAN", "program": "dft", "known_error": "On alloys and other crystals with few anions or none in our tests, it missed measured formation enthalpies by 0.05 eV per atom and volumes by 1.5% on average. Its competing phases and elements may have used any of our builds. Put on one zero, their energies agreed within 0.13 meV per atom in nine of ten, but about one magnetic run in fifty ended in another state."}, "notes": ["A learned potential took the relaxation's first steps, and DFT finished it. No distortion of lower symmetry was looked for, except any that an order of spins or orbitals brings, so the crystal may be unstable against one.", "The hull is built from a list of measured and predicted phases of these elements, in the same method. Most of those were relaxed by a learned potential and then loosely by DFT, which in a few left the potential's cell as it was.", "In our tests the cohesive energies of 22 transition metals missed by 0.4 eV per atom on average, and a compound carries its elements' errors in proportion.", "The states at the Fermi level are averaged over about 0.1 eV.", "The formation energy is relative to fcc Sr (ferromagnetic in r²SCAN, unlike the real metal; the moments lower that metal by about 8 meV per Sr atom), fcc Ca, hcp Mg and fcc Ag.", "Our list of phases has no other structure of this formula, so none was compared."], "structure": {"cell": {"a": 7.871}, "sites": [["Sr", "4a", 0, 0, 0], ["Ca", "4b", 0.5, 0.5, 0.5], ["Mg", "4c", 0.25, 0.25, 0.25], ["Ag", "4d", 0.75, 0.75, 0.75]], "relaxed_in": "r²SCAN", "before_relaxation": {"source": "a calculated one from the Alexandria database", "space_group": "F-43m", "cell": {"a": 7.884}, "sites": [["Sr", "4a", 0, 0, 0], ["Ca", "4b", 0.5, 0.5, 0.5], ["Mg", "4c", 0.25, 0.25, 0.25], ["Ag", "4d", 0.75, 0.75, 0.75]]}}, "values": {"formation_energy_eV_per_atom": -0.086, "energy_above_hull_meV_per_atom": 118, "cohesive_energy_eV_per_atom": 2.2, "band_gap_eV": 0.0, "states_at_fermi_level_per_eV_per_atom": 0.88, "unenhanced_sommerfeld_coefficient_mJ_per_K2_per_mol_of_atoms": 2.06, "density_g_per_cm3": 3.54, "volume_Å3_per_atom": 30.47, "magnetic_order": "none", "dimensions_of_bonding": 3, "is_polar": false, "nearest_neighbours_Å": {"Ca–Mg": 3.41, "Sr–Ag": 3.41, "Sr–Mg": 3.41}, "neighbours": {"Sr": "4 Mg at 3.41 Å, 4 Ag at 3.41 Å and 6 Ca at 3.94 Å", "Ca": "4 Mg at 3.41 Å, 4 Ag at 3.41 Å and 6 Sr at 3.94 Å", "Mg": "4 Sr at 3.41 Å and 4 Ca at 3.41 Å", "Ag": "4 Sr at 3.41 Å and 4 Ca at 3.41 Å"}, "shortest_distances_of_other_pairs_Å": {"Mg–Ag": 3.94}, "lowest_mixture_of_other_formulas": [{"formula": "Sr2Ca3Ag4", "space_group": "P2_1/c", "share_of_atoms": 0.562, "formation_energy_eV_per_atom": -0.283, "structure_is_from": "Alexandria"}, {"formula": "CaMg2", "space_group": "P6_3/mmc", "share_of_atoms": 0.188, "formation_energy_eV_per_atom": -0.131, "structure_is_from": "the Materials Project"}, {"formula": "SrMg2", "space_group": "P6_3/mmc", "share_of_atoms": 0.188, "formation_energy_eV_per_atom": -0.111, "structure_is_from": "the Materials Project"}, {"formula": "Sr", "share_of_atoms": 0.062}], "energy_above_that_mixture_meV_per_atom": 118}, "notes_on_the_results": {"notes": ["No moments survive from a start with parallel spins. The first, coarse run had moments, which died in the relaxation."]}, "run_times": {"relaxation_and_ground_state": ["The learned potential PET-MAD, first guess at the structure, which DFT may not use (4 atoms): 15 s on 4 vCPUs (AMD EPYC).", "r²SCAN single point, 3 runs (4 atoms): from 4 s (7×7×7 k-mesh, light settings) to 9 s (4×4×4 k-mesh, spin-polarised) on 4 vCPUs (Intel Xeon), summing to 21 s.", "r²SCAN relaxation, 3 runs (4 atoms): from 13 s (7×7×7 k-mesh, spin-polarised, 2 steps) to 21 s (12×12×12 k-mesh, 4 steps) on 4 vCPUs (Intel Xeon), summing to 52 s.", "r²SCAN single point with band energies (4 atoms, 7×7×7 k-mesh, bands at 72 k-points): 13 s on 4 vCPUs (Intel Xeon).", "Together these used 6.7 vCPU-minutes."]}}